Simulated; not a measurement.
{"formula": "K6NbP4", "space_group": "P6_3mc", "property": "band gap", "method": {"name": "HSE06, without phonons or spin–orbit coupling", "program": "dft", "known_error": "In our tests HSE06 and r²SCAN disagreed on which magnets are half-metals, as on Co₂MnSi and Co₂FeSi, and we have no test of one spin's gap against measurement."}, "notes": ["HSE06 exaggerates a metal's splitting of the spins, and can make a half-metal of one that really has no such gap, or no moments.", "An atomic sphere holds only a third to three quarters of a 4d or 5d ion's spin.", "The remaining notes are on the crystal's structure and ground state.", "r²SCAN+rVV10 can give a metal moments that are too large, or that the real one lacks, and can choose the wrong order."], "structure": {"cell": {"a": 10.13, "c": 7.939}, "sites": [["K", "6c", 0.1444, 0.8556, 0], ["K", "6c", 0.4685, 0.5315, 0.3132], ["Nb", "2b", "1/3", "2/3", 0.7031], ["P", "2b", "1/3", "2/3", 0.0031], ["P", "6c", 0.2026, 0.7974, 0.6113]], "relaxed_in": "r²SCAN+rVV10", "starting_structure": "a calculated one from the Alexandria database"}, "values": {"band_gap_eV": 0.0, "gap_of_one_spin_eV": 2.06, "sizes_of_the_largest_moments_within_atomic_spheres_μB": {"P": 0.18, "Nb": 0.11}}, "ground_state": {"method": "r²SCAN+rVV10", "program": "dft", "energy_above_hull_meV_per_atom": 38, "band_gap_eV": 0.0, "magnetic_order": "ferromagnetic"}, "notes_on_the_results": {"notes": ["It is a half-metal in HSE06: the majority spin has a gap of 2.06 eV, with the Fermi level about 0.4 eV above the gap's lower edge.", "In r²SCAN+rVV10 it is a half-metal too.", "The remaining notes are on the crystal's structure and ground state.", "The ground state's Fermi level lies less than 0.1 eV below a gap of about 1.4 eV, with 2 holes between them for every 22 atoms."]}, "run_times": {"this_property": ["HSE06 single point with band energies (22 atoms, 36 k-points, bands at 4 k-points, spin-polarised): 2.1 min on 32 vCPUs (Intel Xeon)."]}}